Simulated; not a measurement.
{"formula": "BaRhPF", "space_group": "P4/nmm", "property": "optical response and colour of a metal", "method": {"name": "r²SCAN", "program": "dft", "known_error": "In our tests on 21 metals, its reflectance near 633 nm missed the measured one by 4 percentage points in the median, but by 19 to 28 in copper, TiN and AuAl₂, and in an earlier test by 38 in VN."}, "notes": ["The spectrum is that of independent particles, without local fields or spin–orbit coupling. The free electrons' damping isn't calculated, but taken as 0.1 eV. The transitions between bands are smeared by 0.1 eV, and their lifetimes, which would smooth peaks and dips, are left out.", "A reflectance is a flat surface's at normal incidence, and the colour is that of its mirror reflection in daylight. They and ε are means over polarisations. The film is free-standing and has that mean ε, and the sunlight is AM1.5G. The sphere is far smaller than the wavelength, and a value for a range is a mean over photon energy. The dip is the lowest clear local minimum from 390 to 750 nm, and its place is only rough.", "These are the figures of the magnetic order that is given, and can change much with that order. The plasma energy and colour can be far off if the moments are false.", "The lowest plasmon is taken as the first energy at which ε₁ rises through zero with an ε₂ under 2, or under 5 if that zero is sharp. The strongest peak of energy loss can lie far higher. Over 8 eV ε₁ often grazes zero, so the plasmon can be many eV wide, and another zero could have counted. Its energy hasn't been tested against measurement."], "caution": "The crystal's structure or ground state is in some doubt; see the notes after the results.", "structure": {"origin_choice": 2, "cell": {"a": 4.093, "c": 9.363}, "sites": [["Ba", "2c", 0.25, 0.25, 0.3268], ["Rh", "2a", 0.75, 0.25, 0], ["P", "2c", 0.25, 0.25, 0.8744], ["F", "2b", 0.75, 0.25, 0.5]], "relaxed_in": "r²SCAN", "starting_structure": "a calculated one from the Alexandria database"}, "values": {"unscreened_plasma_energy_of_free_electrons_eV": 3.28, "least_unscreened_plasma_energy_over_polarisations_eV": 0.1, "polarisation_of_plasmon_and_onset": "across c", "lowest_plasmon_eV": 12.5, "interband_onset_eV": null, "reflectance_percent": {"450 nm": 27, "550 nm": 37, "633 nm": 28, "650 nm": 26}, "permittivity_at_633_nm": {"ε1": 9.1, "ε2": 4.1}, "dip_in_reflectance": {"wavelength_nm": 470, "reflectance_percent": 26}, "interband_ε2": {"0.5 eV": 6.3, "0.75 eV": 8.0, "1 eV": 4.8, "1.25 eV": 2.3, "1.5 eV": 2.0, "2 eV": 4.9, "3 eV": 6.6, "5 eV": 2.9}, "colour_CIELAB": {"L*": 65, "a*": -8, "b*": 9, "C*": 12}, "sunlight_absorbed_by_an_opaque_piece_percent": 64, "daylight_through_a_10_nm_film_percent": 45, "width_of_hyperbolic_range_eV": 0.47, "absorption_of_a_small_sphere_in_water_um2_per_um3": {"400 to 700 nm": 15, "700 to 1350 nm": 12}, "mean_interband_ε2_from_800_to_2500_nm": 4.7}, "ground_state": {"method": "r²SCAN", "program": "dft", "energy_above_hull_meV_per_atom": 9, "magnetic_order": "ferromagnetic", "kind_of_order_is_decided_in_this_method": false}, "notes_on_the_results": {"notes": ["The free electrons' plasma energy is 3.28 eV (4.0 across c and 0.1 along c). The plasmon is given for light polarised across c, where the crystal conducts best. That polarisation's ε₁ first rises through zero at 1.47 eV, but with an ε₂ of 3.3 that is too damped to count as a plasmon. With such a loss a zero counts only if its width is under a fifth of its energy, and this one's width is 0.47 eV. The lowest zero that is sharp, or has little loss, is the plasmon at 12.50 eV. By axis, the lowest plasmons are: none under 8 eV (a zero at 1.47 eV is too damped) across c and 6.88 eV along c.", "Up to 8 eV, the mean ε₂ of the transitions between bands has local peaks of 8.7 at 0.8 eV, 10 at 2.2 eV, 6.7 at 3.0 eV and 5.0 at 6.4 eV. For light polarised across c, the ε₂ of the transitions between bands is already over 1 at 0.3 eV, the lowest energy that is looked at, so no onset is given. A clear window, in which it stays under 1 just above the plasmon, is looked for only where the plasmon lies under 5 eV.", "Between 0.5 and 5 eV, a small sphere of it in water absorbs with its most prominent peak at 1.29 eV, where its cross-section for each volume is 24 μm² per μm³ and ε is −3.1 + 3.8i for the polarisation that absorbs most. By 5 eV that cross-section has risen further, to 45. The sphere's plasmon needs ε₁ near −3.5 and a small ε₂.", "From 0.3 eV, the lowest energy that is looked at, to 0.77 eV the crystal is hyperbolic: ε₁ is negative for one polarisation and positive for another, and in both larger in size than ε₂. The loss matters least at 0.34 eV, where ε is −109 + 44i across c and 7.7 + 0.38i along c. Its upper end is set by the negative ε₁, and just beyond it ε is −16 + 16i across c. The next widest such range is from 0.83 to 1.25 eV.", "The remaining notes are on the crystal's structure and ground state.", "The magnetic order is undecided, since the lowest states are too close to rank with confidence. DFT often gives a metal weak moments that the real one lacks, so this one's may not be real."]}, "run_times": {"this_property": ["r²SCAN single point with independent-particle optics (8 atoms, 576 k-points, 108 bands, k·p interpolation between the k-points, spin-polarised): 2.0 min on 4 vCPUs (AMD EPYC)."]}}